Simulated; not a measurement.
{"formula": "SrZrO3", "space_group": "Pnma", "property": "barrier to an ion's migration", "of": {"ion": "O", "charge": -2, "mechanism": "vacancy", "path": "the easiest"}, "method": {"name": "HSE06 in a supercell, on paths from nudged elastic bands in the learned potential PET-MAD", "program": "The DFT code, with UPET 0.3.1 and ASE 3.30 for the paths", "known_error": "In our tests on 21 barriers of charged defects in insulators, nearly all of them vacancies, HSE06 missed the measured one by 0.16 eV on average and was too low in 17, where r²SCAN missed by 0.13 eV."}, "notes": ["The barrier is the least energy, above the lowest form of one isolated vacancy, at which the hops that were found join into an endless path. The energy to make the vacancy, its binding to other defects, and zero-point motion are left out.", "The supercell has 80 atoms and repeats every 11.6 Å, with the crystal's lattice held. The vacancy is made by removing O²⁻, against a uniform background charge, so no polaron goes with it. The lattice is r²SCAN's, and HSE06's own could give another barrier. The potential has no notion of charge, so its own energies may be those of another charge.", "The potential's own values come from structures that the learned potential PET-MAD relaxed and DFT didn't. The potential was trained on r²SCAN, and has no notion of charge.", "HSE06 samples the supercell's whole zone with one special k-point.", "Within one search, any second potential only recalculates the energies, with no atom moved, and its figures aren't given here.", "An element's sites are numbered in the order in which the structure lists them.", "Fixed settings of the search for hops, unless a run says otherwise: BFGS relaxes the defect's forms to 0.015 eV/Å or for 150 steps, whichever comes first. A band starts with 5 to 9 images between its ends, and has springs of 1 eV/Å² and the improved tangent. FIRE moves it to 0.3 eV/Å or for 25 steps, and then, with its top image climbing and looser limits for the others, to 0.04 eV/Å or for 80 steps. A band that passes a resting place is split there. A top image that hasn't settled is then moved on its own, by BFGS. A hop is given up if its ends relax to other places, if over 0.12 eV/Å is left on its top image, or if an atom jumps over 2.2 Å between images. In a larger cell BFGS relaxes each form and saddle to 0.01 eV/Å or for 110 steps, with a saddle kept from moving along its band. Any band still running 120 minutes into the search is stopped, and so is any relaxation at 180 minutes.", "Fixed settings of DFT's correction of a hop: it takes up to 10 quasi-Newton steps, which start from the potential's force constants and move no atom over 0.2 Å. They end once the next is predicted to change the energy by under 0.02 eV, or 0.06 after the last that is allowed, and that change is added. A saddle whose first forces reach 0.15 eV/Å (rms) is also tested by a step off it, if any step is left. HSE06 takes its own such steps after the semilocal functional's, from that one's geometry and force constants wherever it has settled the cell.", "The remaining notes are on the crystal's structure and ground state.", "The gap in r²SCAN is typically 20 to 30% too narrow, by our tests."], "caution": "Some of these results are doubtful; see the notes after them.", "values": {"barrier_eV": 0.55, "path_crosses_the_crystal": "in the bc plane", "hops_calculated_in_DFT": [{"between": "O1 and O2", "length_Å": 2.95, "direction": "along ⟨221⟩", "saddle_above_the_lowest_form_eV": 0.53}, {"between": "O2 and O2", "length_Å": 3.0, "saddle_above_the_lowest_form_eV": 0.55}, {"between": "O2 and O2", "length_Å": 2.95, "direction": "in the ac plane", "saddle_above_the_lowest_form_eV": 0.57}, {"between": "O1 and O2", "length_Å": 2.99, "saddle_above_the_lowest_form_eV": 0.57}, {"between": "O1 and O2", "length_Å": 2.94, "saddle_above_the_lowest_form_eV": 0.58}, {"between": "O1 and O2", "length_Å": 3.0, "saddle_above_the_lowest_form_eV": 0.63}], "energy_above_the_lowest_form_eV": {"O1": 0.0, "O2": 0.02}, "neighbours_of_the_moving_ion": {"at_the_limiting_saddle": "1 Zr at 1.94 Å and 2 Sr at 2.42 Å", "nearest_other_atom_there": "O at 2.85 Å", "nearest_Zr_there_had_they_not_moved": "1.79 Å", "nearest_Zr_when_it_is_on_its_lattice_site": "2 at 2.10 Å"}, "by_the_learned_potential_alone": {"barrier_without_size_correction_eV": null, "energies_along_the_limiting_hop_without_size_correction_eV": [0.01, 0.32, 0.63, 1.0, 0.69, 0.28, 0.03], "limiting_hop_bows_by_Å": 0.4}}, "structure": {"cell": {"a": 5.84, "b": 8.209, "c": 5.793}, "sites": [["Sr", "4c", 0.0306, 0.25, 0.4933], ["Zr", "4a", 0, 0, 0], ["O", "4c", 0.4812, 0.25, 0.5745], ["O", "8d", 0.2145, 0.5393, 0.7143]], "relaxed_in": "r²SCAN", "starting_structure": "a measured one from the Crystallography Open Database"}, "ground_state": {"method": "r²SCAN", "program": "dft", "energy_above_hull_meV_per_atom": 0, "magnetic_order": "none"}, "notes_on_the_results": {"notes": ["As the potential relaxes it in this supercell, without DFT, the vacancy is lowest at O1. It is 0.01 eV higher at O2.", "The barrier isn't corrected for the strain between the defect and its periodic copies, which is often worth 0.1 eV. The potential's correction, from a cell of 320 atoms (16.4 Å), wasn't applied, since the potential is too far from HSE06 here. By a sum over point charges, the charge's interaction with its copies makes the barrier too high by about 0.5 eV divided by the static permittivity, which wasn't calculated.", "For comparison, r²SCAN by the DFT code puts the limiting saddle 0.59 eV above the same form of the vacancy, in the same supercell, where HSE06 has 0.55.", "On the vacancy as r²SCAN had relaxed it, HSE06 found forces of 0.06 eV/Å (rms), so small that the gain from relaxing was only estimated. On the saddle as r²SCAN had relaxed it, HSE06 found forces of 0.07 eV/Å (rms), and took 1 step, which moved atoms by up to 0.03 Å.", "HSE06's barrier was sought only for the easiest path. In the semilocal functional, the easiest path takes 0.59 eV, and joining hops into one network in all three directions takes 0.61 eV, by a calculation that rests partly on structures which only the potential relaxed.", "The potential's own barrier has no value, since the top of a hop that may decide the barrier changes from 1.05 to 0.77 eV between supercells of 80 and 320 atoms. Taken as they stand, its energies give 1.00 eV in this supercell.", "The search follows a limited number of forms and hops, and can miss a lower path. Of 13 candidate hops, 7 were followed to a saddle."]}, "run_times": {"this_property": ["HSE06 single point, 16 runs: from 26 s (20 atoms, 18 k-points) to 3.2 min (79 atoms, 1 k-point, charged cell) on 16 vCPUs (AMD EPYC), summing to 39 min.", "r²SCAN single point, 27 runs: from 12 s (20 atoms, 18 k-points) to 44 s (79 atoms, 1 k-point, charged cell) on 4 vCPUs, summing to 15 min.", "The learned potential PET-MAD, relaxations and nudged elastic bands for a vacancy's hops (79 atoms, at least 7 paths, minima and saddles relaxed again with 319 atoms): 29 min on 16 vCPUs (AMD EPYC).", "The learned potential PET-MAD, finite-difference Hessian to precondition DFT's steps, 8 runs (79 atoms): 56 to 73 s each on 4 vCPUs (Intel Xeon), summing to 8.9 min.", "Together these used 20 vCPU-hours."]}}